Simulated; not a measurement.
{"formula": "Rb2BiCu3F12", "space_group": "C2/m", "property": "Bader charges", "method": {"name": "r²SCAN+U (U = 3 eV on Cu), with Bader's analysis of the density", "program": "our DFT code", "known_error": "In our tests on over 100 crystals, our DFT code's and VASP's mean charges of an element differed by 0.01 e in the median, and by about 0.3 e at most, in perchlorates, where our DFT code's match a calculation with all the electrons."}, "notes": ["Sites are numbered by element in the order of the structure's list, and are given only where an element's atoms differ by 0.05 e or more.", "A Bader charge is not an oxidation state: in a salt it's usually smaller, and in an alloy it also counts how the atoms share the space.", "Our own script averages the atoms' charges, and gives any maximum of the density on a bond between two like atoms of a non-metal or metalloid to those atoms.", "The values leave out spin–orbit coupling.", "The remaining notes are on the crystal's structure and ground state.", "In our tests on five chlorides and bromides, the gap in r²SCAN with a U was up to 1.5 eV too narrow. We have tested no fluoride, whose gap may be several eV too narrow.", "r²SCAN+U can choose the wrong magnetic order, or give one to a crystal that really has none.", "Where Cu is beyond divalent, the gap and the moments can be false: r²SCAN with a U gave both to LaCuO₃, whose films are paramagnetic metals (Wang et al., arXiv:2504.07369, 2025).", "With a U, an order of the d orbitals can distort a crystal far more than it really does."], "structure": {"cell": {"a": 13.671, "b": 6.672, "c": 6.807, "beta": 119.27}, "sites": [["Rb", "4i", 0.3305, 0, 0.553], ["Bi", "2a", 0, 0, 0], ["Cu", "2c", 0, 0, 0.5], ["Cu", "4e", 0.25, 0.25, 0], ["F", "4i", 0.1559, 0, 0.7045], ["F", "4i", 0.3241, 0, 0.131], ["F", "8j", 0.018, 0.1902, 0.3148], ["F", "8j", 0.1576, 0.209, 0.1352]], "relaxed_in": "r²SCAN+U (U = 3 eV on Cu)", "starting_structure": "a calculated one from the Alexandria database"}, "values": {"mean_charges_e": {"Rb": 0.92, "Bi": 2.29, "Cu": 1.54, "F": -0.73}, "charges_of_unlike_sites_e": {"Cu1": 1.75, "Cu2": 1.43}, "mean_basin_volumes_Å3": {"Rb": 25.4, "Bi": 16.2, "Cu": 8.8, "F": 14.2}}, "ground_state": {"method": "r²SCAN+U", "program": "our DFT code", "energy_above_hull_meV_per_atom": 30, "magnetic_order": "antiferromagnetic"}, "notes_on_the_results": {"notes": ["The basins leave out 3% of the cell, where the density is under 0.001 electrons per bohr³.", "The remaining notes are on the crystal's structure and ground state.", "The crystal's relaxation began in space group R-3m with 18 atoms in the primitive cell, and didn't keep that symmetry."]}, "run_times": {"this_property": ["Our DFT code, r²SCAN+U single point with Bader charges (36 atoms, 81 k-points, spin-polarised): 74 s on 16 vCPUs (Intel Xeon)."]}}